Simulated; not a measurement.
{"formula": "Na3PO4", "space_group": "P-42_1c", "property": "lattice thermal conductivity", "of": {"temperature_K": 600}, "method": {"name": "the phonons' Boltzmann equation with three-phonon, four-phonon and isotope scattering, and wave-like tunnelling between branches, on forces from r²SCAN", "program": "The DFT code, phono3py 4.13 and FourPhonon 1.3, with our own scripts for the force constants", "known_error": "In our tests near 300 K, some in PBEsol, crystals that were too anharmonic for this method or had imaginary modes came out at 0.3 to 4 times the measured value."}, "notes": ["The crystal is taken as perfectly ordered, and any mixing of its elements on one kind of site, as in a solid solution, would usually lower the conductivity, and greatly if their masses differ widely.", "An element's sites are numbered in the order in which the structure lists them.", "Wavevectors q are in the reciprocal axes of the conventional cell.", "The remaining notes are on the crystal's structure and ground state.", "The gap in r²SCAN is typically 20 to 30% too narrow, by our tests."], "caution": "Some of these results are doubtful; see the notes after them.", "structure": {"cell": {"a": 10.798, "c": 6.703}, "sites": [["Na", "2a", 0, 0, 0], ["Na", "2b", 0, 0, 0.5], ["Na", "4d", 0, 0.5, 0.0525], ["Na", "8e", 0.0352, 0.2569, 0.311], ["Na", "8e", 0.2159, 0.7601, 0.042], ["P", "8e", 0.0148, 0.7358, 0.7714], ["O", "8e", 0.0141, 0.2086, 0.9774], ["O", "8e", 0.0812, 0.8331, 0.6391], ["O", "8e", 0.1038, 0.6241, 0.7981], ["O", "8e", 0.1059, 0.3088, 0.6692]], "relaxed_in": "r²SCAN", "starting_structure": "a calculated one from the Materials Project"}, "values": {"conductivity_W_per_m_K": null}, "ground_state": {"method": "r²SCAN", "program": "dft", "energy_above_hull_meV_per_atom": 0, "magnetic_order": "none"}, "notes_on_the_results": {"notes": ["The conductivity isn't settled, since the calculation gives its phonons a mean width of 14.2% of their frequencies, which is too wide for the method, whose limit is 8%. That width may be the method's error, since the crystal has stiff bonds, with phonons up to 1110 cm⁻¹, and where such bonds swing, as in a molecular ion, this method can overstate four-phonon scattering. Without four-phonon scattering, whose calculated rates are unsure once they are so high, the mean width would be 6.8%. The fitted force constants give no imaginary phonon.", "The solution itself came to 0.90 W/(m K), as a mean over directions. That and the figures below may be far off, and count as no values. In our tests, crystals that were too anharmonic mostly came out at 0.4 to 0.9 times their measured conductivities, but CuI at 4 times. The force constants were fitted to the forces in 36 randomly displaced supercells, with Born charges found by perturbation theory with r²SCAN.", "By direction, the solution came to 0.92 W/(m K) in the plane of a and b, and 0.86 along c.", "The heat capacity is 3.06 MJ/(m³ K). In displacements as large as classical thermal motion's, the cubic forces are 23% of the harmonic ones. The strongest bonds set that figure, which says little of a loosely held atom. Over all the modes, most of which carry little heat, the phonons' widths are on average 14.2% of their frequencies, and would be 6.8% without four-phonon scattering. Four-phonon collisions make 42% of the scattering of those that carry the heat.", "Half of the heat is carried by phonons below 60 cm⁻¹, and nine tenths below 264, in a spectrum that reaches 1110 and whose widest gap runs from 590 to 929. Half is carried by free paths of over 1.4 nm, in modes that hold 0.53% of the heat capacity. Half is carried by phonons that are faster than 2.8 km/s, and half by those that live longer than 0.44 ps. These medians follow whichever modes still carry the heat, so more scattering can raise them.", "By frequency, in steps of 200 cm⁻¹ from zero, the shares of the heat are 87, 5, 2, 0, 0 and 6%. By branch, counted from the lowest at each wavevector, the first 6 carry 19, 24, 7, 9, 4 and 1%, and the other 186 together 36%.", "These are the 8 modes with the largest shares of the heat on this mesh of 63 wavevectors, each with its number of equivalent wavevectors, its frequency, speed and lifetime, and their joint share: branch 7 at q = (1/3, 0, 1/7), ×8, 73 cm⁻¹, 4.8 km/s, 0.40 ps, 7.2%; branch 1 at q = (1/3, 0, 1/7), ×8, 37 cm⁻¹, 2.9 km/s, 1.0 ps, 6.9%; branch 2 at q = (1/3, 0, 0), ×4, 34 cm⁻¹, 3.2 km/s, 1.2 ps, 6.6%; branch 2 at q = (1/3, 0, 1/7), ×8, 40 cm⁻¹, 2.8 km/s, 0.95 ps, 6.1%; branch 1 at q = (0, 0, 1/7), ×2, 22 cm⁻¹, 3.2 km/s, 3.8 ps, 5.5%; branch 2 at q = (0, 0, 1/7), ×2, 22 cm⁻¹, 3.2 km/s, 3.8 ps, 5.5%; branch 3 at q = (0, 0, 1/7), ×2, 34 cm⁻¹, 4.6 km/s, 1.1 ps, 3.5%; branch 4 at q = (1/3, 1/3, 0), ×4, 56 cm⁻¹, 2.9 km/s, 0.80 ps, 2.8%. The modes nearest Γ also stand for the longer waves that the mesh misses, so their shares, and those of the lowest frequencies, depend on the mesh. The four-phonon rates are sampled at random, so the lifetime and share of a mode that is scattered mostly that way can be far off.", "It would be 17% higher without four-phonon scattering, the same with one isotope of each element, and the same by relaxation times. Tunnelling between modes gives 84% of it, or 0.76 W/(m K), which is left out of the shares of the heat above. Our own correction for the longest sound waves, which phono3py's mesh samples poorly, gives 3% of the conductivity. In grains of 100 nm, whose walls scatter every phonon, it is 0.89 W/(m K), or 99% as much. That includes 0.76 W/(m K) of tunnelling, which was calculated again with the walls' scattering added to the modes' widths. Of the heat in those grains, tunnelling aside, half is carried below 60 cm⁻¹ and nine tenths below 275, and the lowest three branches carry 49%. With tunnelling, the conductivity within such a grain is 0.92 W/(m K) along a, 0.92 along b and 0.85 along c. Tunnelling isn't calculated again for the mean values without four-phonon scattering and with one isotope of each element, but is held at 0.76 W/(m K).", "By the fitted force constants, the lowest optical mode at Γ is 37 cm⁻¹, with 78% of its kinetic energy on Na (48% on Na1 and 17% on Na2) and 19% on O (12% on O2); and the lowest mode of the waves that double the cell, at X, is 37 cm⁻¹, with 66% of its kinetic energy on Na (35% on Na1 and 12% on Na2) and 26% on O (11% on O2). Under 40 cm⁻¹ the fit can be off by tens of cm⁻¹, and can hide a weak instability. A mode can be low because its atoms are heavy, so these shares needn't show which atom is held most loosely.", "At 600 K its phonons are strongly damped. Heat then also shifts their frequencies, which is left out, and can change the value by a third or more. The widths and the four-phonon share may be too high, and the conductivity too low, since the crystal has stiff bonds, with phonons up to 1110 cm⁻¹, and where such bonds swing, as in a molecular ion, this method can overstate four-phonon scattering.", "A separate calculation of its harmonic spectrum, by frozen waves, found no imaginary mode at its own wavevectors."]}, "run_times": {"this_property": ["Drawing of randomly displaced supercells: 9 s on 4 vCPUs (AMD EPYC).", "r²SCAN single point, 40 runs: from 6 s (192 atoms, 1 k-point) to 98 s (320 atoms, 2 k-points) on 16 vCPUs, summing to 21 min.", "r²SCAN DFPT permittivity and Born charges with their ground state (64 atoms, 16 k-points, further k-points of its own for the field's response): 55 s on 16 vCPUs (Intel Xeon).", "phono3py and FourPhonon, phonon Boltzmann transport with three-phonon scattering and randomly sampled four-phonon processes, after a fit of force constants to given forces (64 atoms, 63 three-phonon q-points): 8.1 min on 16 vCPUs (Intel Xeon).", "Together these used 8.1 vCPU-hours."]}}